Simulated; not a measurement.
{"formula": "K4Rh3IrS8", "space_group": "R-3m", "property": "refractive index and optical absorption", "method": {"name": "r²SCAN by independent particles, moved to HSE06's gap, without excitons, local fields, phonons or spin–orbit coupling", "program": "dft", "known_error": "In our tests on 54 crystals with direct gaps over 1.2 eV, it missed the refractive index measured below the gap by 3% on average, while Abbe numbers were about a quarter too high, and absorption near the edge was often only half the measured."}, "notes": ["If p, d or f levels of Ir form a band edge, spin–orbit coupling mixes them, which can brighten a weak or forbidden transition, though not one that parity forbids, and can shrink the spread between polarisations.", "The onsets share the error of HSE06's gap. In our tests on 13 compounds of Ru, Rh or Os without moments, to which it gave under 2.3 eV, HSE06's gap was always wider than the measured one, by 0.35 eV on average.", "Coordinates of k are in the reciprocal axes of the conventional cell.", "The remaining notes are on the crystal's structure and ground state.", "The gap in r²SCAN is typically 20 to 30% too narrow, by our tests."], "values": {"refractive_index_at_long_wavelengths": 2.82, "electronic_permittivity": 7.95, "refractive_index_at_589_nm": 3.27, "refractive_index_at_589_nm_by_polarisation": {"across c": 3.51, "along c": 2.73}, "birefringence_at_long_wavelengths": 0.574, "birefringence_at_589_nm": 0.777, "abbe_number": null, "onset_of_direct_absorption_at_1_per_μm_eV": 2.19, "onset_above_band_gap_eV": 0.13, "onset_of_direct_absorption_at_10_per_μm_eV": 2.56, "direct_absorption_at_589_nm_per_μm": 0, "efficiency_of_an_ideal_solar_cell_0.5_μm_thick_by_direct_absorption_percent": 17.1}, "structure": {"cell": {"a": 7.376, "c": 20.332}, "sites": [["K", "3a", 0, 0, 0], ["K", "9e", 0.5, 0, 0], ["Rh", "9d", 0.5, 0, 0.5], ["Ir", "3b", 0, 0, 0.5], ["S", "6c", 0, 0, 0.2231], ["S", "18h", 0.1664, 0.8336, 0.556]], "relaxed_in": "r²SCAN", "starting_structure": "a calculated one from the Alexandria database"}, "ground_state": {"method": "r²SCAN", "program": "dft", "energy_above_hull_meV_per_atom": 0, "magnetic_order": "none"}, "notes_on_the_results": {"notes": ["Every transition is moved up by 0.85 eV, which makes the least direct gap 2.16 eV, as in HSE06. The band gap in HSE06 is 2.06 eV, and without phonons nothing is absorbed between the two. The calculated cell is nearly 4 copies of a smaller one, whose bands it folds together, so the least direct gap here may be an indirect gap of that smaller cell.", "The transition across r²SCAN's least direct gap, at the zone-boundary point k = (0, 0.5, 1) in this cell's folded zone, is weak: its Kane energy 2|p|²/m is 0.20 eV, as a mean over polarisations (0.04 across c and 0.52 along c). The first transition at that point whose mean Kane energy is 1 eV or more lies 0.83 eV higher.", "Some polarisation reaches 1 per μm at 2.16 eV, and at 2.27 eV all of them do, a spread of 0.11 eV. By axis, it is first reached at 2.27 eV across c and 2.16 eV along c.", "Up to 9 eV, the mean ε₂, smoothed by 0.1 eV, has peaks of 11 at 3.7 eV, 7.0 at 6.1 eV and 6.7 at 7.9 eV.", "The mean index rises by 0.5975 from 656 to 486 nm, for an Abbe number of 3.8, which doesn't count, since the crystal absorbs at or near those wavelengths.", "Sunlight (AM1.5G) offers 13.3 mA/cm² above the band gap of 2.06 eV, of which a film 500 nm thick on a mirror, with no reflection at its front, absorbs 10.6 by direct transitions. With only the radiative loss of a perfect absorber with that gap, a film's efficiency would be 17.1%."]}, "run_times": {"this_property": ["HSE06 single point with band energies (16 atoms, 4×4×4 k-mesh, bands at 1 k-point): 54 s on 16 vCPUs (Intel Xeon).", "r²SCAN single point with independent-particle optics (16 atoms, 4×4×4 k-mesh, 158 bands, k·p interpolation between the k-points): 75 s on 4 vCPUs (Intel Xeon).", "r²SCAN single point with independent-particle optics (16 atoms, 4×4×4 k-mesh, 1 k-point for the optics, 43 empty bands): 27 s on 4 vCPUs (Intel Xeon).", "Together these used 21 vCPU-minutes."]}}